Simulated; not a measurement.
{"formula": "MnFeSi", "space_group": "Pnma", "property": "orbital make-up of the electronic states", "method": {"name": "r²SCAN, with Löwdin's projections of the states", "program": "our DFT code", "known_error": "In our tests on 61 crystals, our DFT code and VASP agreed within 0.05 eV on a centre and 1 point on a share nine times in ten, but another choice of orbitals often changes a share by 10 to 60% of itself, and typically moves a centre by 0.1 eV, or by 0.3 for an early metal's d and 0.7 for a metal's p."}, "notes": ["Our DFT code projects the states on free atoms' orbitals, made orthogonal by Löwdin's method, and our own script averages over energy, so counts and shares are approximate.", "A shell's centre is the mean energy of the middle 80% of its filled states, over all its element's atoms, and its marks are the means around their 10% and 90% points. Its count includes its share of the bonds, so a formally empty shell has one too.", "Energies are from the Fermi level, and states are counted down to −12 eV, or −17 for Si 3p. A shell may have gaps between its marks, so its centre is a mean and needn't be a level. Weight in a distant band can pull a mark far out, and the centre too.", "Densities of states are of both spins, and are converged to about 5%, except beside narrow peaks and in dips. Those at the Fermi level are averaged over about 0.1 eV, so beside a steep edge they take in its tail.", "The rest of the states lies in shells that aren't named, such as most elements' outer s, or in no orbital, as between the atoms. Most metals' empty p shells aren't projected on, so their neighbours' counts and shares take in part of that weight.", "The remaining notes are on the crystal's structure and ground state.", "r²SCAN can give a metal moments that are too large, or that the real one lacks, and can choose the wrong order.", "r²SCAN's large moments on Mn made several metals' volumes over 5% too large in our tests."], "caution": "The crystal's structure or ground state is in some doubt; see the notes after the results.", "values": {"filled_shells": {"Mn 3d": {"electrons_per_atom": 5.8, "centre_eV": -2.73, "lower_mark_eV": -4.9, "upper_mark_eV": -1.2}, "Fe 3d": {"electrons_per_atom": 6.9, "centre_eV": -2.68, "lower_mark_eV": -4.9, "upper_mark_eV": -1.1}, "Si 3p": {"electrons_per_atom": 3.2, "centre_eV": -4.43, "lower_mark_eV": -6.9, "upper_mark_eV": -1.8}}, "states_at_the_fermi_level_per_eV_per_atom": 0.29, "mean_states_per_eV_per_atom_in_ranges_from_the_fermi_level": {"−1.5 to 0 eV": 0.58, "−0.3 to 0 eV": 0.3, "0 to 0.3 eV": 0.34, "0 to 1.5 eV": 0.61}, "shares_at_the_fermi_level_percent": {"Fe 3d": 43, "Mn 3d": 36, "Si 3p": 12, "the rest": 9}, "states_at_the_fermi_level_per_eV_per_atom_of_its_element": {"Mn 3d": 0.31, "Fe 3d": 0.37, "Si 3p": 0.1}}, "structure": {"cell": {"a": 6.325, "b": 3.16, "c": 7.346}, "sites": [["Mn", "4c", 0.0483, 0.25, 0.164], ["Fe", "4c", 0.1291, 0.25, 0.5678], ["Si", "4c", 0.2522, 0.25, 0.8652]], "relaxed_in": "r²SCAN", "starting_structure": "a calculated one from the Open Quantum Materials Database"}, "ground_state": {"method": "r²SCAN", "program": "our DFT code", "energy_above_hull_meV_per_atom": 0, "magnetic_order": "ferromagnetic"}, "notes_on_the_results": {"notes": ["Within 1.5 eV of the Fermi level the density of states, per eV and atom and averaged over about 0.1 eV, is highest (1.05) at the lower end of that range. Within 1.5 eV of the Fermi level it is lowest (0.26) at −0.35 eV.", "The remaining notes are on the crystal's structure and ground state.", "The crystal's relaxation moved far from the starting structure."]}, "run_times": {"this_property": ["Our DFT code, r²SCAN single point with density of states (12 atoms, 330 k-points, 2,079-point k-mesh for the density of states, spin-polarised): 57 s on 16 vCPUs (AMD EPYC)."]}}